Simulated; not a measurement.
{"property": "core-level binding energies and their shifts (XPS)", "surface": "Ge(100)-(2×1), with one H on each dimer atom", "species": "What this step leaves on the surface.", "step": "Ligand exchange on a hydrogen-ended face, on Ge(100)-(2×1), with one H on each dimer atom: AlMe₂(OiPr) monomer binds at Ge–H and loses Me as CH₄", "equation": "Ge–H* + AlMe₂(OiPr) → Ge–AlMe(OiPr)* + CH₄", "notation": "A star marks what is bound to the surface. Me is methyl and OiPr is isopropoxo. AlMe₂(OiPr) arrives as a monomer. Such compounds can form dimers or chains, and the energies leave out what it takes to part those.", "molecules": ["AlMe₂(OiPr), isopropoxodimethylaluminium (DMAI)", "CH₄, methane"], "structure_from": "r²SCAN+rVV10 in our DFT code relaxed it, after a search with a learned potential. In that functional the step's energy is -1.02 eV, where a negative one is downhill. That doesn't show that the step occurs, and the product may have lower forms.", "series": ["Core levels after a step on several surfaces: AlMe₂(OiPr) monomer binds at X–H and loses Me as CH₄, changing the surface", "Core levels after a step on Ge(100)-(2×1), with one H on each dimer atom: a precursor of Al binds at Ge–H and loses Me as CH₄, changing the rest of the precursor"], "slab": "The slab was cut from the bulk crystal, with 7 atomic layers and an H-capped back. The lowest 2 layers and their H are held. Here its cell has 56 Ge, 33 H, Al, 4 C and O in all, on 1.28 nm², which makes 0.78 of the added species per nm².", "definition": "A binding energy is the energy that takes one electron out of that atom's core shell, with the other electrons relaxed and the nuclei held, as in the main line of an X-ray photoelectron spectrum (XPS). It counts from the clean face's vacuum level, with the substrate's own lines held where they are on the clean face, as spectra are aligned in practice. A measured spectrum counts from the sample's Fermi level, and so lies several eV lower, so it's the distances between the lines here, the substrate's included, that compare with one. A shift is this line less the other, so that a positive one is a higher binding energy. Its initial-state part is the change in the depth of the shell's Kohn–Sham level without a hole, and its final-state part is the rest, which is negative where the hole is better screened. Satellites, multiplets and vibrations are left out.", "method": "Plane-wave PAW DFT in VASP 6.6.1, in r²SCAN, HSE06 and PBEsol, all on that one structure, with a cutoff of 450 eV, real-space projectors, Gaussian smearing of 0.05 eV, a shifted 2×2 mesh, and the Coulomb kernel cut off across the vacuum. The PAW files are Ge_d, H, Al_GW, C and O. Each energy is the difference of two self-consistent total energies, with and without the hole (ΔSCF). The hole is spherical and has no spin, and the rest of the core is frozen. The runs have no spin. The electron leaves the slab. Our own classical correction turns the thin slab, with a hole in every cell, into a thick solid with one hole. It treats the hole as a charge in a layered dielectric (after Komsa and Pasquarello, Phys. Rev. Lett. 110, 095505, 2013), whose permittivity is the slab's own answer to a field in r²SCAN. With a hole the bands' fillings are held, with few or no empty bands, so VASP's warnings of too few bands and of their order are expected. The energy is minimised until a step gains under 3 meV, or for at most 16 steps (twice, if those still gain over 30), in PBEsol from the ground state's orbitals, and then in each other functional from the last one's. That aims at the state which grows out of the ground state, though where the hole pulls an empty level down, electrons can drift into it. Ge's 3d shell is in the valence, so a hole in its 3p shell stands in for one in 3d. HSE06 took one point of that mesh, plus r²SCAN's change from there to the whole mesh. Charges are Bader's, from critic2, and count the hole's own. They're only a rough guide to a shift, since a hole makes its atom's basin swell, and the border between two atoms of one element moves easily. So a species' gain of Bader electrons overstates what the hole draws from the slab, most of all where its atom is bonded to the surface. A bond here is a distance within about 0.4 Å of the sum of two covalent radii. For H that is 0.3 Å, so a line's fragment may be named without an H that bridges to the surface.", "scale": "The calculation gives only differences, so each functional is made to match one measured line of each element, which no shift depends on: Al 2p3/2 at 72.7 eV from the Fermi level in aluminium (as given by Preobrajenski et al., 2021), with HSE06 made to match r²SCAN on AlCl3 gas instead; O 1s at 539.9 eV in H2O gas (as given by Ozaki et al., 2016); C 1s at 290.84 eV in CH4 gas (as given by Wang and Chong, 2025); Ge 3d5/2 at 36.85 eV in GeH4 gas (our estimate from the unresolved doublet's 36.9 eV in Perry and Jolly, 1973, on a later calibration). ", "known_errors": "Our lab check was on bare and ended faces of Si, Ge, diamond and SiC, small organic molecules on Si and Ge, and bare III–V faces. r²SCAN missed 31 measured shifts between two lines of one element in one sample by 0.12 eV on average, or 25% of their mean size (HSE06 by 0.12 eV and PBEsol by 0.14 eV), and by 0.6 at most, and had the right sign in 24 of the 25 of 0.2 eV or more. It missed 6 distances between lines of unlike elements by 0.17 eV on average, or 0.06% (HSE06 by 0.16 eV and PBEsol by 0.24 eV), and by 0.3 at most. In a change of those from one species or surface to another it missed by 0.23 eV, or 25% of the changes' mean size. That met our own marks. It had no case like this one, with such a species on this sort of substrate, so these values' errors may be larger. The scale of Al is set in a metallic crystal, and carries over to other materials less well. On such scales r²SCAN's binding energies of gases were off from measurements by -0.1 to +0.1 eV for Sn, -1.2 to -0.3 eV for Ti, -1.1 to -0.3 eV for Cr, +0.3 to +0.4 eV for Fe and +0.2 to +0.9 eV for Co (at most 0.3%), and no other element was tested. A distance between such a line and another element's has that error too, and shifts between like compounds should be surer. On the molecules by which we chose the PAW files, r²SCAN's shifts differed on average from those of all-electron PySCF, whose whole core relaxes, by 0.15 eV for Al (6%; 6 molecules; 0.09 eV in the final-state part alone), 0.03 eV for O (2%; 8 molecules; 0.05 eV in the final-state part alone), 0.05 eV for C (1%; 10 molecules; 0.03 eV in the final-state part alone) and 0.04 eV for Ge (1%; 5 molecules; 0.10 eV in the final-state part alone). In tests on a few insulators and semiconductors, a line moved by 0.03 eV on average and 0.16 at most with the holes twice as far apart, at the same coverage (21 holes, in PBEsol); by 0.03 eV on average and 0.10 at most with a thicker slab (9 holes, in PBEsol); by 0.01 eV on average and 0.08 at most with a finer k-mesh (15 holes, in PBEsol); by 0.03 eV on average and 0.13 at most with a cutoff of 600 eV and exact projectors (9 holes, in r²SCAN). No shift of a surface species from a free molecule was checked against measurements, and such a one also has the error of the face's vacuum level. The lines are for this coverage, and include the field of the species in the other cells. In three PBEsol tests outside metals, a quarter of the coverage moved a line by 0.14 to 0.37 eV, or 14 to 27% of the species' change to the vacuum level. A line also depends on its structure: bonds 0.02 Å shorter moved one molecule's Hf 4f by 0.22 eV.", "substrate": {"about": "Its own lines are of a hole on one atom near the clean slab's middle, which is only 4 Å under its outermost atoms, moved by their initial-state shifts to the mean of that element's atoms there.", "binding_energy_eV": {"Ge 3d5/2": {"r²SCAN": 33.66, "HSE06": 33.71, "PBEsol": 33.7}}, "standard_deviation_of_those_atoms'_levels_in_r²SCAN_eV": {"Ge": 0.12}, "electronic_permittivity_in_the_slab's_middle_in_r²SCAN": 13.8, "change_of_the_vacuum_level_from_the_clean_face's_in_r²SCAN_eV": -0.08}, "lines": [{"line": "Al 2p3/2", "atom": "Al1", "which_is": "Al in C4H10AlO, bonded to O and C, and to Ge of the surface", "atoms_like_it_with_itself": 1, "bond_lengths_ang": {"O": [1.69], "C": [1.94], "surface Ge": [2.46]}, "height_over_the_clean_face's_outermost_heavy_atom_ang": 2.3, "binding_energy_eV": {"r²SCAN": 78.13, "HSE06": 78.13, "PBEsol": 78.04}, "shifts": [{"from": "free AlMe2(OiPr)'s Al bonded to O and 2 C", "eV": {"r²SCAN": -1.31, "HSE06": -1.3, "PBEsol": -1.33}, "initial-state_part_in_r²SCAN_eV": 0.94, "final-state_part_in_r²SCAN_eV": -2.25}], "in_r²SCAN": {"bader_charge_without_and_with_the_hole_e": [2.17, 1.7], "species'_gain_of_bader_electrons_with_the_hole": 1.02, "correction_for_the_hole's_images_already_included_eV": 2.66}}, {"line": "O 1s", "atom": "O2", "which_is": "O in C4H10AlO, bonded to C and Al", "atoms_like_it_with_itself": 1, "bond_lengths_ang": {"C": [1.42], "Al": [1.69]}, "height_over_the_clean_face's_outermost_heavy_atom_ang": 3.5, "binding_energy_eV": {"r²SCAN": 535.79, "HSE06": 535.72, "PBEsol": 535.87}, "shifts": [{"from": "free AlMe2(OiPr)'s O bonded to C and Al", "eV": {"r²SCAN": -1.01, "HSE06": -1.03, "PBEsol": -1.05}, "initial-state_part_in_r²SCAN_eV": 0.53, "final-state_part_in_r²SCAN_eV": -1.54}], "in_r²SCAN": {"bader_charge_without_and_with_the_hole_e": [-1.39, -0.78], "species'_gain_of_bader_electrons_with_the_hole": 0.26, "correction_for_the_hole's_images_already_included_eV": 2.96}}, {"line": "C 1s", "atom": "C3", "which_is": "C in C4H10AlO, bonded to 3 H and Al", "atoms_like_it_with_itself": 1, "bond_lengths_ang": {"H": [1.09, 1.09, 1.09], "Al": [1.94]}, "height_over_the_clean_face's_outermost_heavy_atom_ang": 2.8, "binding_energy_eV": {"r²SCAN": 288.36, "HSE06": 288.38, "PBEsol": 288.41}, "shifts": [{"from": "free AlMe2(OiPr)'s C bonded to 3 H and Al", "eV": {"r²SCAN": -1.22, "HSE06": -1.24, "PBEsol": -1.27}, "initial-state_part_in_r²SCAN_eV": 0.46, "final-state_part_in_r²SCAN_eV": -1.68}], "in_r²SCAN": {"bader_charge_without_and_with_the_hole_e": [-0.71, -1.37], "species'_gain_of_bader_electrons_with_the_hole": 0.26, "correction_for_the_hole's_images_already_included_eV": 2.81}}, {"line": "C 1s", "atom": "C4", "which_is": "C in C4H10AlO, bonded to H, O and 2 C", "atoms_like_it_with_itself": 1, "bond_lengths_ang": {"H": [1.1], "O": [1.42], "C": [1.52, 1.52]}, "height_over_the_clean_face's_outermost_heavy_atom_ang": 3.5, "binding_energy_eV": {"r²SCAN": 290.86, "HSE06": 290.87, "PBEsol": 290.84}, "shifts": [{"from": "free AlMe2(OiPr)'s C bonded to H, O and 2 C", "eV": {"r²SCAN": -1.04, "HSE06": -1.06, "PBEsol": -1.09}, "initial-state_part_in_r²SCAN_eV": 0.33, "final-state_part_in_r²SCAN_eV": -1.37}], "in_r²SCAN": {"bader_charge_without_and_with_the_hole_e": [0.55, -0.55], "species'_gain_of_bader_electrons_with_the_hole": 0.15, "correction_for_the_hole's_images_already_included_eV": 3.02}}, {"line": "C 1s", "atom": "C5", "which_is": "C in C4H10AlO, bonded to 3 H and C", "atoms_like_it_with_itself": 2, "bond_lengths_ang": {"H": [1.09, 1.09, 1.09], "C": [1.52]}, "height_over_the_clean_face's_outermost_heavy_atom_ang": 4.2, "binding_energy_eV": {"r²SCAN": 289.32, "HSE06": 289.31, "PBEsol": 289.31}, "shifts": [{"from": "free AlMe2(OiPr)'s C bonded to 3 H and C", "eV": {"r²SCAN": -0.98, "HSE06": -0.99, "PBEsol": -1.01}, "initial-state_part_in_r²SCAN_eV": 0.21, "final-state_part_in_r²SCAN_eV": -1.19}], "in_r²SCAN": {"bader_charge_without_and_with_the_hole_e": [-0.04, -1.12], "species'_gain_of_bader_electrons_with_the_hole": 0.12, "correction_for_the_hole's_images_already_included_eV": 3.17}}, {"line": "Ge 3d5/2", "atom": "Ge6", "which_is": "surface Ge bonded to 3 Ge, and to Al of the species", "atoms_like_it_with_itself": 1, "bond_lengths_ang": {"Ge": [2.46, 2.46, 2.51], "species Al": [2.46]}, "height_over_the_clean_face's_outermost_heavy_atom_ang": 0.1, "binding_energy_eV": {"r²SCAN": 33.45, "HSE06": 33.52, "PBEsol": 33.51}, "shifts": [{"from": "the substrate's own line", "eV": {"r²SCAN": -0.21, "HSE06": -0.18, "PBEsol": -0.2}, "initial-state_part_in_r²SCAN_eV": -0.28, "final-state_part_in_r²SCAN_eV": 0.07}], "in_r²SCAN": {"bader_charge_without_and_with_the_hole_e": [-0.56, -0.78], "correction_for_the_hole's_images_already_included_eV": 2.34}}], "agreement_of_the_functionals": {"shifts_whose_sign_they_agree_on": 6, "shifts_whose_sign_they_disagree_on": 0, "their_mean_span": "0.04 eV, or 4% of the shifts' mean size"}, "clean_face's_top_atoms'_binding_energies_in_r²SCAN_eV": ["Ge bonded to H and 3 Ge, 0.0 Å deep: 33.81", "Ge bonded to 4 Ge, 1.3 Å deep: 33.65"], "structure": {"about": "In Å, with z along the outward normal. The atoms with lines are numbered, and the rest of the species and the slab's nearest atoms follow.", "cell_ang": [[11.313, 0.0, 0.0], [0.0, 11.313, 0.0], [0.0, 0.0, 25.0]], "atoms": ["Al1 0.00 0.00 0.00", "O2 1.15 0.24 1.21", "C3 -1.89 0.12 0.43", "C4 2.57 0.19 1.21", "C5 3.10 1.44 1.88", "Ge6 0.82 -0.55 -2.25", "H -2.09 0.97 1.09", "H -2.22 -0.78 0.95", "H -2.51 0.23 -0.46", "C 3.04 -1.07 1.90", "H 4.13 -1.14 1.90", "H 2.64 -1.96 1.40", "H 2.69 -1.07 2.94", "H 2.93 0.17 0.16", "H 2.72 2.34 1.39", "H 2.78 1.46 2.93", "H 4.19 1.47 1.85", "H 3.29 2.66 -0.90", "Ge -0.98 -1.52 -3.61", "Ge 1.81 1.27 -3.59", "H 3.00 -2.73 -0.90", "Ge 2.60 -2.32 -2.33", "H -2.66 2.97 -0.88", "H -2.34 -3.00 -0.90", "H 5.81 0.12 -0.87", "Ge 3.67 2.26 -2.34", "Ge 5.44 0.50 -2.32"]}, "run_times": ["the ground state of a slab in VASP, in PBEsol and then r²SCAN, with its answer to a field (95 atoms): 1,641 s on 16 vCPUs (AMD EPYC).", "the ground state of a slab in VASP, in PBEsol and then r²SCAN and then HSE06 (95 atoms): 1,729 s on 16 vCPUs (Intel Xeon).", "a core hole of a slab in VASP, in PBEsol and then r²SCAN, 6 runs (95 atoms): 467 to 796 s each on 16 vCPUs (AMD EPYC, Intel Xeon).", "a core hole of a slab in VASP, in PBEsol and then r²SCAN and then HSE06, 6 runs (95 atoms): 1,428 to 1,974 s each on 16 vCPUs (AMD EPYC, Intel Xeon)."]}